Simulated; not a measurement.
{"formula": "BeGeAs2", "space_group": "I-42d", "property": "surface energy and band edges", "of": {"face": "(1 0 1)", "terminations": ["half a plane of Be, with As at 0.60 Å beneath it as cut", "half a plane of Be, with As at 0.47 Å beneath it as cut"]}, "method": {"name": "r²SCAN on a slab", "program": "dft", "known_error": "We haven't tested such a face's values against measurement."}, "notes": ["The surface stress is rough: in our test on one face of a metal, it went from 0.8 to 1.9 N/m with the mesh and the thickness.", "The cut leaves half of one plane on each side, and a face that ends in a whole plane can have very different values.", "The cut breaks 9.2 Be–As (2.26 Å) and 3.1 Ge–As (2.43 Å) bonds per nm², for the two new faces together.", "The slab's two sides differ, so its energy and stress are their means, and any pair of numbers is in the order of the terminations.", "The slab is bare and stoichiometric. A learned potential (PET-OMat) chose its cut and starting positions, from which r²SCAN relaxed it, with its middle held. A reconstruction may have been missed."], "caution": "Some of these results are doubtful; see the notes after them.", "values": {"mean_surface_energy_J_per_m2": 1.16, "ionisation_energy_eV": null, "electron_affinity_eV": null, "mean_tensile_surface_stress_averaged_over_directions_N_per_m": 1.2, "outer_atoms_move_out_from_slab_middle_A": [{"Be": -0.79}, {"Be": -0.79}]}, "structure": {"cell": {"a": 5.4, "c": 10.849}, "sites": [["Be", "4a", 0, 0, 0], ["Ge", "4b", 0, 0, 0.5], ["As", "8d", 0.2217, 0.25, 0.125]], "relaxed_in": "r²SCAN", "starting_structure": "a calculated one from the Materials Project", "slab": {"atoms": 80, "thickness_A": 24.2, "surface_cell": {"a": 5.4, "b": 12.12, "gamma": 90.0}}}, "ground_state": {"method": "r²SCAN", "program": "dft", "energy_above_hull_meV_per_atom": 0, "magnetic_order": "none"}, "notes_on_the_results": {"notes": ["Once relaxed, the slab seems to have an electric field inside, which tilts its levels from one face to the other. So its levels are unreliable, and aren't given as values.", "The slab has no gap, because its faces have states of their own or charge passes between them. Moments or a larger reconstruction could open a gap and lower the energy.", "Another cut of this face gives 1.17 J/m², as the mean of its two sides.", "Another cut of this face gives 1.07 J/m², as the mean of its two sides.", "Another cut of this face gives 1.08 J/m².", "The remaining notes are on the crystal's structure and ground state.", "At its size, the gap in r²SCAN is typically 20 to 40% too narrow, by our tests, and can be under half the real one."]}, "run_times": {"this_property": ["The learned potential PET-OMat, first guess at the structure, which DFT may not use (8 atoms): 13 s on 4 vCPUs (AMD EPYC).", "The learned potential PET-OMat, screening and relaxations of candidate slabs, 3 runs (at most 128 atoms): from 57 s (1 face) to 4.8 min (13 faces) on 16 vCPUs (AMD EPYC), summing to 6.9 min.", "r²SCAN relaxation in a fixed cell, 14 runs (cell with vacuum): from 27 s (24 atoms, 16 k-points, 6 steps) to 6.1 min (80 atoms, 21 k-points, 6 steps) on 16 vCPUs (AMD EPYC), summing to 24 min.", "r²SCAN single point, 29 runs: from 14 s (16 atoms, 126 k-points) to 5.3 min (80 atoms, 50 k-points, cell with vacuum) on 16 vCPUs (AMD EPYC), summing to 42 min.", "r²SCAN single point, 7 runs: from 15 s (8 atoms, 225 k-points) to 1.7 min (8 atoms, 1,260 k-points) on 4 vCPUs (AMD EPYC), summing to 5.1 min.", "r²SCAN single point with band energies, 4 runs (cell with vacuum): from 71 s (40 atoms, 25 k-points, bands at 20 k-points) to 3.3 min (80 atoms, 18 k-points, bands at 18 k-points) on 16 vCPUs (AMD EPYC), summing to 9.7 min.", "r²SCAN single point with band energies, 2 runs (8 atoms, bands at 1 k-point): 8 s (5×5×5 k-mesh) and 9 s (147 k-points) on 4 vCPUs (AMD EPYC).", "HSE06 single point with band energies (8 atoms, 5×5×5 k-mesh, bands at 4 k-points): 38 s on 16 vCPUs (AMD EPYC).", "HSE06 single point, 5 runs (cell with vacuum): from 6.4 min (24 atoms, 9 k-points) to 1.7 h (48 atoms, 6 k-points) on 16 vCPUs (AMD EPYC), summing to 2.8 h.", "HSE06 single point, unfinished (48 atoms, 8 k-points, cell with vacuum): 5.0 h on 16 vCPUs (AMD EPYC).", "Together these used 148 vCPU-hours.", "These runs were for 7 cuts of its faces together."]}}